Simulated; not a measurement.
{"formula": "Ca3MnCl8", "space_group": "R-3m", "property": "one free layer's structure and bands, and the energy to peel it off the crystal", "method": {"name": "r²SCAN+U+rVV10 (U = 1.7 eV on Mn), with HSE06 for the gap that is marked so", "program": "dft", "known_error": "Layers with moments or a Hubbard U are all but untested against measurement, and in our tests of r²SCAN+rVV10 on others its exfoliation energies lay within the wide scatter of measurements for three crystals and 35% under the one measurement for a fourth, the gaps of 11 monolayers were on average a fifth narrower than tunnelling spectra give on a substrate (which itself narrows them), and the ionisation energies of three dichalcogenides were within 0.15 eV of the usual values on a substrate, so that with the narrow gaps their affinities came out 0.4 to 0.6 eV too large, while wide-gap BN's ionisation energy was 1.5 eV too small. Those tests were all without HSE06."}, "notes": ["The gap is called direct or indirect in the zone of the layer's magnetic cell.", "X lies along the layer's a, and Y along its b.", "The layer's gap and levels depend on the Hubbard U, and on the program: in our tests on three such layers, two programs' gaps differed by 0.03 to 0.5 eV.", "The layer's values leave out spin–orbit coupling.", "The free layer keeps the order of spins that it has within the crystal, and no other was tried.", "The shortest contact between the crystal's layers is Cl–Cl.", "The layer was relaxed with about 14 Å of vacuum between its images, keeping its symmetry, and wasn't tested for distortions or unstable vibrations. Its cell is converged to about 0.3% by its stress, with any steps made between relaxations in fixed cells.", "The space group and the ground state are the bulk crystal's, as are the sizes of the errors in the later notes, though their warnings about the method hold for the layer too.", "The remaining notes are on the crystal's structure and ground state.", "In our tests on five chlorides and bromides, the gap in r²SCAN with a U was up to 1.5 eV too narrow.", "r²SCAN+U+rVV10 can choose the wrong magnetic order, or give one to a crystal that really has none."], "caution": "Some of these results are doubtful; see the notes after them.", "values": {"exfoliation_energy_meV_per_Å2": 10.6, "exfoliation_energy_meV_per_atom": 49, "layer_band_gap_eV": 4.75, "layer_gap_is_direct": null, "layer_least_direct_gap_eV": 4.75, "layer_least_direct_gap_at": "Γ", "layer_band_gap_hse06_eV": 5.63, "layer_ionisation_energy_eV": 7.6, "layer_electron_affinity_eV": 2.84, "layer_magnetic_order": "antiferromagnetic", "layer_thickness_between_outermost_nuclei_Å": 2.89, "layer_strain_when_freed_percent": -0.6, "layer_spacing_in_the_crystal_Å": 5.71, "shortest_contact_between_layers_Å": 3.64}, "structure": {"free_layer": {"layer_group_in_its_standard_setting": "p-3m1", "cell": {"a": 7.932, "b": 13.737, "gamma": 90.0}, "columns": ["element", "x", "y", "height_Å", "moment_within_its_sphere_μB"], "atoms": [["Ca", 0.0, 0.5, 0.0, 0.0], ["Ca", 0.25, 0.25, 0.0, 0.0], ["Ca", 0.25, 0.75, 0.0, 0.0], ["Ca", 0.5, 0.0, 0.0, 0.0], ["Ca", 0.75, 0.25, 0.0, 0.0], ["Ca", 0.75, 0.75, 0.0, 0.0], ["Mn", 0.0, 0.0, 0.0, -4.53], ["Mn", 0.5, 0.5, 0.0, 4.53], ["Cl", 0.0, 0.3333, -1.444, 0.0], ["Cl", 0.5, 0.8333, -1.444, 0.0], ["Cl", 0.0, 0.8425, -1.401, -0.02], ["Cl", 0.2362, 0.0787, -1.401, -0.02], ["Cl", 0.2638, 0.5787, -1.401, 0.02], ["Cl", 0.5, 0.3425, -1.401, 0.02], ["Cl", 0.7362, 0.5787, -1.401, 0.02], ["Cl", 0.7638, 0.0787, -1.401, -0.02], ["Cl", 0.0, 0.1575, 1.401, -0.02], ["Cl", 0.2362, 0.9213, 1.401, -0.02], ["Cl", 0.2638, 0.4213, 1.401, 0.02], ["Cl", 0.5, 0.6575, 1.401, 0.02], ["Cl", 0.7362, 0.4213, 1.401, 0.02], ["Cl", 0.7638, 0.9213, 1.401, -0.02], ["Cl", 0.0, 0.6667, 1.444, 0.0], ["Cl", 0.5, 0.1667, 1.444, 0.0]], "relaxed_in": "r²SCAN+U+rVV10 (U = 1.7 eV on Mn)"}, "bulk_crystal": {"cell": {"a": 7.982, "c": 17.13}, "sites": [["Ca", "9d", 0.5, 0, 0.5], ["Mn", "3b", 0, 0, 0.5], ["Cl", "6c", 0, 0, 0.2486], ["Cl", "18h", 0.1574, 0.8426, 0.5809]], "relaxed_in": "r²SCAN+U+rVV10 (U = 1.7 eV on Mn)", "starting_structure": "a calculated one from the Alexandria database"}}, "ground_state": {"method": "r²SCAN+U+rVV10", "program": "dft", "energy_above_hull_meV_per_atom": 34, "magnetic_order": "antiferromagnetic"}, "notes_on_the_results": {"notes": ["The layer's gap comes out indirect, with its valence top at Y and its conduction bottom at Γ, but by under 0.1 eV, too little for the method to settle.", "In HSE06, by the DFT code, at the same positions and without spin–orbit coupling, the layer's gap is 5.63 eV. The crystal's gap in HSE06 is 5.40 eV.", "The cell given is the layer's magnetic one, with 2 times the area of its chemical cell.", "The remaining notes are on the crystal's structure and ground state.", "The spins lie 7.3 Å or more apart and hardly couple, so they would be paramagnetic at all but the lowest temperatures."]}, "run_times": {"this_property": ["r²SCAN+U+rVV10 single point, 9 runs (24 atoms, spin-polarised): from 20 s (30 k-points) to 2.0 min (6 k-points, cell with vacuum) on 4 vCPUs, summing to 6.8 min.", "r²SCAN+U+rVV10 single point, 3 runs (24 atoms, 30 k-points, spin-polarised): 3 s each on one H100 GPU, summing to 9 s.", "r²SCAN+U+rVV10 single point, 2 runs (24 atoms, spin-polarised): 12 s (30 k-points) and 79 s (6 k-points, cell with vacuum) on 16 vCPUs.", "r²SCAN+U+rVV10 relaxation in a fixed cell, 3 runs (24 atoms, 6 k-points, spin-polarised, cell with vacuum): from 19 s (3 steps) to 37 s (4 steps) on 16 vCPUs (AMD EPYC), summing to 83 s.", "r²SCAN+U+rVV10 relaxation in a fixed cell (24 atoms, 6 k-points, spin-polarised, cell with vacuum, 4 steps): 1.8 min on 4 vCPUs (Intel Xeon 6975P-C).", "r²SCAN+U+rVV10 single point with band energies, 2 runs (24 atoms, 6 k-points, spin-polarised, cell with vacuum): 66 s (bands at 35 k-points) and 2.1 min (bands at 60 k-points) on 16 vCPUs (AMD EPYC).", "HSE06 single point with band energies (24 atoms, 4 k-points, bands at 5 k-points, spin-polarised, cell with vacuum): 86 s on 32 vCPUs (AMD EPYC).", "HSE06 single point with band energies (24 atoms, 12 k-points, bands at 3 k-points, spin-polarised): 2.0 min on 16 vCPUs (Intel Xeon).", "Together these used 3.5 vCPU-hours and 9 s of an H100."]}}